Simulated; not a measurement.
{"formula": "GaVO2", "space_group": "C2/m", "property": "magnetic ground state among collinear orders", "method": {"name": "r²SCAN+U (U = 1 eV on V)", "program": "dft", "known_error": "On oxides and halides with a U in our tests, it told rightly whether a magnet has a net moment or is an antiferromagnet in 158 of 184, missed measured ordered moments by 0.3 μB on average, and gave an order to 10 of 11 that really have none. Its competing phases and elements may have used one too. Put on one zero, their energies agreed within 0.13 meV per atom in nine of ten, but about one magnetic run in fifty ended in another state."}, "notes": ["The moments are spins alone, and a site's is that within a sphere whose radius is about 0.4 of its atom's shortest bond.", "With a U, an order of the d orbitals can distort a crystal far more than it really does."], "caution": "Some of these results are doubtful; see the notes after them.", "structure": {"cell": {"a": 5.069, "b": 2.898, "c": 6.461, "beta": 104.19}, "sites": [["Ga", "2a", 0, 0, 0], ["V", "2d", 0, 0.5, 0.5], ["O", "4i", 0.1063, 0, 0.326]], "relaxed_in": "r²SCAN+U (U = 1 eV on V)", "starting_structure": "a calculated one from the Alexandria database"}, "values": {"magnetic_order": "antiferromagnetic", "kind_of_order_is_decided_in_this_method": true, "net_moment_μB_per_formula_unit": 0.0, "site_moments_μB": {"V": [1.46, -1.46]}, "list_of_orders": [{"order": "the ground state's order (spins opposed in 2/3 of the V–V pairs at 2.93 Å, 2/3 at 5.07 Å and 1/3 at 6.48 Å)", "energy_meV_per_magnetic_atom": -30}, {"order": "spins opposed in 2/3 of the V–V pairs at 2.93 Å, 2/3 at 5.07 Å and half at 6.48 Å", "energy_meV_per_magnetic_atom": -30}, {"order": "spins opposed in 2/3 of the V–V pairs at 2.93 Å, 2/3 at 5.07 Å and 2/3 at 6.48 Å", "energy_meV_per_magnetic_atom": -30}, {"order": "spins opposed in 2/3 of the V–V pairs at 2.93 Å, 1/3 at 5.07 Å and half at 6.48 Å", "energy_meV_per_magnetic_atom": -22}, {"order": "parallel spins", "energy_meV_per_magnetic_atom": 0}]}, "ground_state": {"method": "r²SCAN+U", "program": "dft", "energy_above_hull_meV_per_atom": 179}, "notes_on_the_results": {"notes": ["By their coarse meshes of k-points, the list's energies can be several meV off.", "The crystal's relaxation began in space group R-3m with 4 atoms in the primitive cell, and didn't keep that symmetry.", "Spins are parallel out to 2.90 Å, and opposed in all of the V–V pairs at 2.92 Å.", "This is the lowest state found from ten collinear starts. The list's distances and energies, per V, are from rougher runs with fewer k-points, on the structure relaxed from parallel spins. With the two compared states relaxed and with the full k-points, this state lies 47 meV per V below parallel spins. The list leaves out further states, from −21 up.", "The electrons with a U may settle in several states, and this is the lowest that a search found in this cell. The orbitals with a U have less symmetry than the starting structure, and the atoms were free to follow.", "The crystal comes out as a metal with its U, which suits insulators: a U favours moments, and an order of charges or orbitals that would open a gap can be missed."]}}